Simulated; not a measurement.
{"formula": "NiCrTiS4", "space_group": "Imma", "property": "electric field gradients and quadrupole couplings", "method": {"name": "r²SCAN", "program": "our DFT code", "known_error": "In our tests on 74 crystals, none a known magnet or with a U, 83 quadrupole couplings lay typically 10% from the measured ones, but small ones can be far off, and in four salts with nearly degenerate d orbitals Fe's Mössbauer splittings were mostly 1.6 to 3 times too large."}, "notes": ["The gradients are for atoms at rest. Vzz is the tensor's principal value of largest size. A coupling is the size of eQVzz/h, for the isotope's tabulated quadrupole moment Q (Stone, IAEA, INDC(NDS)-0833, 2021). A site's number counts its element's sites in the structure's order.", "The gradient at Ni is less sure than the known error says. In our repeats of gradients over 0.3 × 10²¹ V/m² that passed our other checks, our DFT code's and VASP's sizes differed by over a quarter at 17 of 48 sites of Ni and 12 of 44 of Ir, against 4% of all others.", "The gradients are those of the magnetic state, whose order, uneven filling of the orbitals or slight distortion can give a site a gradient or an asymmetry that the structure's symmetry forbids. Where it makes a site's atoms differ, the largest is given. An NQR line leaves out the hyperfine field of that order, which would split it.", "The remaining notes are on the crystal's structure and ground state.", "Without a U, r²SCAN can turn an insulating sulfide or selenide with moments into a metal, as r²SCAN did GaV₄S₈ in our tests, though most such metals had no gap in HSE06 either.", "r²SCAN can give a metal moments that are too large, or that the real one lacks, and can choose the wrong order."], "caution": "Some of these results are doubtful; see the notes after them.", "structure": {"cell": {"a": 7.074, "b": 7.109, "c": 9.53}, "sites": [["Ni", "4e", 0, 0.25, 0.6192], ["Cr", "4a", 0, 0, 0], ["Ti", "4c", 0.25, 0.25, 0.25], ["S", "8h", 0, 0.0125, 0.2528], ["S", "8i", 0.2285, 0.25, -0.0047]], "relaxed_in": "r²SCAN", "starting_structure": "a calculated one, made by putting other elements into a structure from the Materials Project or the Crystallography Open Database and relaxing it with the learned potential PET-OMat"}, "values": {"sites": {"Ni": {"Vzz_1e21_V_per_m2": 9.26, "asymmetry": 0.83, "isotope": "61Ni", "quadrupole_coupling_size_MHz": 36.3, "highest_NQR_line_MHz": 20.1}, "Cr": {"Vzz_1e21_V_per_m2": 1.12, "asymmetry": 0.8, "isotope": "53Cr", "quadrupole_coupling_size_MHz": 4.05, "highest_NQR_line_MHz": 2.23}, "Ti": {"Vzz_1e21_V_per_m2": -1.0, "asymmetry": 0.84, "Vzz_axis": "along b", "isotope": "49Ti", "quadrupole_coupling_size_MHz": 5.99, "highest_NQR_line_MHz": 1.19}, "S1": {"Vzz_1e21_V_per_m2": -2.72, "asymmetry": 0.96, "isotope": "33S", "quadrupole_coupling_size_MHz": 4.57, "highest_NQR_line_MHz": 2.61}, "S2": {"Vzz_1e21_V_per_m2": -2.58, "asymmetry": 0.41, "isotope": "33S", "quadrupole_coupling_size_MHz": 4.32, "highest_NQR_line_MHz": 2.22}}}, "ground_state": {"method": "r²SCAN", "program": "our DFT code", "energy_above_hull_meV_per_atom": 4, "magnetic_order": "ferrimagnetic"}, "notes_on_the_results": {"notes": ["At Ni, Cr, S1 and S2, a coarser mesh of k-points may change the gradient by up to a quarter, or by 0.04 × 10²¹ V/m² where it is small.", "Where the asymmetry is near 1, Vzz's sign and axis say little."]}, "run_times": {"this_property": ["Our DFT code, r²SCAN single point with electric field gradients, 2 runs (14 atoms, spin-polarised): 31 s (7×7×7 k-mesh) and 56 s (9×9×9 k-mesh) on 16 vCPUs (AMD EPYC)."]}}